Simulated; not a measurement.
{"formula": "Cs2LiFe3F12", "space_group": "R-3m", "property": "relaxed structure and formation energy", "method": {"name": "r²SCAN+U (U = 2.5 eV on Fe)", "program": "dft", "known_error": "On oxides and halides with a U in our tests, it missed measured formation enthalpies by 0.03 eV per atom and volumes by 1% on average. Its competing phases and elements may have used any of our builds. Put on one zero, their energies agreed within 0.13 meV per atom in nine of ten, but about one magnetic run in fifty ended in another state."}, "notes": ["A learned potential took the relaxation's first steps, and DFT finished it. No distortion of lower symmetry was looked for, except any that an order of spins or orbitals brings, so the crystal may be unstable against one.", "The hull is built from a list of measured and predicted phases of these elements, in the same method. Most of those were relaxed by a learned potential and then loosely by DFT, which in a few left the potential's cell as it was.", "The energies of the metals with a U, and of O₂, F₂ and Cl₂, each have a shift that is fitted to measured formation enthalpies.", "In our tests on fluorides of Cr and Co, the method favoured the metal's higher valence by about 0.2 eV per metal atom, which bears on the energy above the hull.", "A label such as F1 counts that element's sites, in the structure's order.", "The formation energy is relative to bcc Cs, bcc Li, Fe's fitted energy and F₂'s fitted energy.", "Our list of phases has no other structure of this formula, so none was compared.", "In our tests on five chlorides and bromides, the gap in r²SCAN with a U was up to 1.5 eV too narrow. We have tested no fluoride, whose gap may be several eV too narrow.", "r²SCAN+U can choose the wrong magnetic order, or give one to a crystal that really has none."], "caution": "Some of these results are doubtful; see the notes after them.", "values": {"formation_energy_eV_per_atom": -2.844, "energy_above_hull_meV_per_atom": 0, "band_gap_eV": 2.97, "gap_is_direct": false, "least_direct_gap_eV": 3.15, "density_g_per_cm3": 3.98, "volume_Å3_per_atom": 15.47, "magnetic_order": "ferrimagnetic", "kind_of_order_is_decided_in_this_method": false, "net_moment_μB_per_formula_unit": 5.0, "dimensions_of_bonding": 3, "is_polar": false, "nearest_neighbours_Å": {"Fe–F": 1.87, "Li–F": 2.03, "Cs–F": 3.11}, "neighbours": {"Cs": "9 F (3 at 3.11, 3 at 3.27 and 3 at 3.57 Å) [9 more F at 3.75 to 3.78 Å]", "Li": "6 F at 2.03 Å [LiF₆ octahedron]", "Fe": "6 F (2 at 1.87 and 4 at 1.97 Å) [FeF₆ octahedron]", "F1": "2 Fe at 1.97 Å (139° apart) and 2 Cs at 3.27 and 3.57 Å", "F2": "1 Fe at 1.87 Å, 1 Li at 2.03 Å and 1 Cs at 3.11 Å"}, "shortest_distances_of_other_pairs_Å": {"Li–Fe": 3.64, "Fe–Fe": 3.69}, "lowest_mixture_of_other_formulas": [{"formula": "CsFeF4", "space_group": "P4/nmm", "share_of_atoms": 0.667, "formation_energy_eV_per_atom": -2.847, "structure_is_from": "the Materials Project"}, {"formula": "LiFeF4", "space_group": "Pbcn", "share_of_atoms": 0.333, "formation_energy_eV_per_atom": -2.828, "structure_is_from": "our own calculations"}], "energy_above_that_mixture_meV_per_atom": -4}, "structure": {"cell": {"a": 7.384, "c": 17.695}, "sites": [["Cs", "6c", 0, 0, 0.3681], ["Li", "3a", 0, 0, 0], ["Fe", "9d", 0.5, 0, 0.5], ["F", "18h", 0.1281, 0.8719, 0.1888], ["F", "18h", 0.1319, 0.8681, 0.9361]], "relaxed_in": "r²SCAN+U (U = 2.5 eV on Fe)", "before_relaxation": {"source": "a guess, made by putting other elements into another crystal's structure, and relaxing or resizing it with learned potentials", "space_group": "R-3m", "cell": {"a": 7.36, "c": 17.727}, "sites": [["Cs", "6c", 0, 0, 0.3638], ["Li", "3a", 0, 0, 0], ["Fe", "9d", 0.5, 0, 0.5], ["F", "18h", 0.1285, 0.8715, 0.1907], ["F", "18h", 0.13, 0.87, 0.9354]]}}, "notes_on_the_results": {"notes": ["Through its 6 F, Li shares corners with 6 Fe. Through its 6 F, Fe shares corners with 2 Li and 4 Fe (Fe–F–Fe 139°). That count leaves out Cs.", "The relaxed crystal is itself among the listed phases, one built by analogy with a form of Cs₂LiMn₃F₁₂.", "The magnetic order is undecided, since the lowest states are too close to rank with confidence.", "The gap depends on the order: in r²SCAN+U and on the same k-points, another state, with opposed spins and no net moment, has a gap that is 0.24 eV wider.", "A non-collinear magnetic order, of which none was calculated, is likely to be lower.", "In its magnetic order, a distortion shifts atoms by up to 0.02 Å, which is averaged out in the structure that is given.", "Occupations of the d shells' natural orbitals, out of 1 for each spin, with U = 2.5 eV on Fe: Fe, majority 0.99 × 5 and minority 0.23, 0.17, 0.10, 0.09, 0.06.", "The band gap runs from the top of the valence bands at the zone-boundary point k = (0.5, 0, 0.5) in the majority spin to the bottom of the conduction bands at the zone-boundary point k = (0, 0.5, 1) in the other. The least direct gap within one spin lies at the zone-boundary point k = (0.5, 0, 0.5). Here k is in the reciprocal axes of the conventional cell."]}, "run_times": {"relaxation_and_ground_state": ["The learned potential PET-OMat, first guess at the structure, which DFT may not use (18 atoms): 9 s on 4 vCPUs (AMD EPYC).", "r²SCAN+U single point, 6 runs (18 atoms): from 13 s (50 k-points, light settings) to 25 s (50 k-points, spin-polarised, light settings) on 4 vCPUs (Intel Xeon), summing to 1.9 min.", "r²SCAN+U single point, 8 runs (spin-polarised): from 9 s (36 atoms, 25 k-points, light settings) to 63 s (36 atoms, 108 k-points) on 16 vCPUs (Intel Xeon), summing to 3.4 min.", "r²SCAN+U relaxation, 3 runs (spin-polarised, 5 steps): from 13 s (18 atoms, 3×3×3 k-mesh) to 30 s (36 atoms, 24 k-points) on 16 vCPUs (Intel Xeon), summing to 65 s.", "r²SCAN+U single point with band energies, 3 runs (18 atoms, 6×6×6 k-mesh, spin-polarised): from 16 s (bands at 30 k-points) to 41 s (bands at 38 k-points) on 16 vCPUs, summing to 98 s.", "Together these used 1.8 vCPU-hours."]}}